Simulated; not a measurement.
{"formula": "Rb2NaYbBr6", "space_group": "Fm-3m", "property": "Bader charges", "method": {"name": "r²SCAN+rVV10, with Bader's analysis of the density", "program": "our DFT code", "known_error": "In our tests on over 100 crystals, our DFT code's and VASP's mean charges of an element differed by 0.01 e in the median, and by about 0.3 e at most, in perchlorates, where our DFT code's match a calculation with all the electrons."}, "notes": ["A Bader charge is not an oxidation state: in a salt it's usually smaller, and in an alloy it also counts how the atoms share the space.", "Our own script averages the atoms' charges, and gives any maximum of the density on a bond between two like atoms of a non-metal or metalloid to those atoms.", "The values leave out spin–orbit coupling.", "The remaining notes are on the crystal's structure and ground state.", "r²SCAN binds trivalent Yb too weakly, by about 0.6 eV for each Yb atom beyond its usual error, and divalent YbCl₂ by 0.4, in our tests against measurement. It also puts Yb's filled 4f levels too high, which narrows the gap of a compound of divalent Yb or closes it.", "Beside the open 4f shell of trivalent Ce, Eu or Yb, the gap in r²SCAN+rVV10 usually opens at the 4f levels, and was 4 to 8 times too narrow in our tests on five oxides.", "r²SCAN+rVV10 can choose the wrong magnetic order, or give one to a crystal that really has none."], "caution": "The crystal's structure or ground state is in some doubt; see the notes after the results.", "structure": {"cell": {"a": 11.064}, "sites": [["Rb", "8c", 0.25, 0.25, 0.25], ["Na", "4a", 0, 0, 0], ["Yb", "4b", 0.5, 0.5, 0.5], ["Br", "24e", 0.2537, 0, 0]], "relaxed_in": "r²SCAN+rVV10", "starting_structure": "a guess, made by putting other elements into another crystal's structure, and relaxing or resizing it with learned potentials"}, "values": {"mean_charges_e": {"Rb": 0.89, "Na": 0.87, "Yb": 1.94, "Br": -0.76}, "mean_basin_volumes_Å3": {"Rb": 32.4, "Na": 8.6, "Yb": 14.2, "Br": 41.8}}, "ground_state": {"method": "r²SCAN+rVV10", "program": "our DFT code", "energy_above_hull_meV_per_atom": 14, "magnetic_order": "antiferromagnetic"}, "notes_on_the_results": {"notes": ["The remaining notes are on the crystal's structure and ground state.", "A distortion to a lower symmetry strains the crystal by up to 1.1% and shifts atoms by up to 0.01 Å, which is averaged out in the structure that is given."]}, "run_times": {"this_property": ["Our DFT code, r²SCAN+rVV10 single point with Bader charges (20 atoms, 64 k-points, spin-polarised): 39 s on 16 vCPUs (Intel Xeon)."]}}